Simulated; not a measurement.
{"formula": "V6SnSb", "space_group": "Pm-3", "property": "phonon-limited electrical resistivity", "method": {"name": "Harmonic phonons and their coupling to the electrons by linear response in r²SCAN, without spin–orbit coupling, and then the Boltzmann equation, whose result our own script scales to the converged plasma energy", "program": "dft", "known_error": "In our tests it gave 0.35 to 1.6 times the measured resistivities of 37 compounds, and typically 0.85 times."}, "notes": ["The mesh of phonons stands for a supercell 15 Å wide. The electrons' smearing of 0.4 eV, with which the phonons were calculated, can hide a weak charge-density wave. For the sums over the Fermi surface, the phonons and their coupling were interpolated onto a much denser mesh.", "Spin fluctuations are left out, and if they are strong here they would add to the resistivity.", "In our tests on 20 superconductors, λ in r²SCAN was typically 1.5 times the value inferred from experiment."], "caution": "Some of these results are doubtful; see the notes after them.", "values": {"resistivity_300K_microohm_cm": 100, "resistivity_rise_300K_percent_per_K": 0.38, "resistivity_77K_microohm_cm": 13, "resistivity_of_8nm_wire_along_best_of_three_axes_300K_microohm_cm": 120, "current_weighted_mean_free_path_300K_nm": 1.7, "drude_lifetime_300K_fs": 5.5, "electronic_thermal_conductivity_by_wiedemann_franz_300K_W_per_m_K": 7.3, "plasma_energy_eV": 3.0, "root_mean_square_fermi_speed_1e6_m_per_s": 0.24, "states_of_both_spins_at_fermi_level_per_eV_per_atom": 0.92, "electron_phonon_coupling_lambda": 1.02, "transport_electron_phonon_coupling": 0.93, "phonon_energy_below_which_half_of_the_transport_coupling_lies_meV": 26, "phonon_energy_below_which_half_of_the_resistivity_at_77K_lies_meV": 11}, "structure": {"cell": {"a": 4.92}, "sites": [["V", "6f", 0.2534, 0, 0.5], ["Sn", "1a", 0, 0, 0], ["Sb", "1b", 0.5, 0.5, 0.5]], "relaxed_in": "r²SCAN", "starting_structure": "a calculated one from the Open Quantum Materials Database"}, "ground_state": {"method": "r²SCAN", "program": "dft", "energy_above_hull_meV_per_atom": 16, "magnetic_order": "none"}, "notes_on_the_results": {"notes": ["In μΩ cm, the resistivity is 1207 times the transport coupling, λ_tr, over the square of the plasma energy in eV, times 0.94 for how fully 300 K excites the phonons, and times 0.85 for the rest: the current favours the states that scatter least, and the bands change within kT of the Fermi level. The rise with temperature and the value at 77 K are by Ziman's formula, which at 77 K lay 10 to 80% above the full Boltzmann equation in our tests.", "The mean free path is so short that a real crystal's resistivity would begin to saturate, below the value given. The wire is a square one along an edge of the cubic cell, whose walls scatter every electron diffusely. Wires in other directions may differ: in our two tests on cubic metals, they gave up to 7% more in NiAl, and about twice as much in ReO₃.", "The mean free path isn't scaled to the converged plasma energy, and its convergence with the mesh for the Fermi surface wasn't checked. With an eighth of the points on the mesh for the Fermi surface, the resistivity comes out 1% lower, and the wire's differs by 1%. The density of states on the mesh for the Fermi surface is 4% above the converged one, so λ is probably about as much too high. The figure that is given for the states at the Fermi level is the converged one, and not the mesh's. The phonons' own mesh wasn't refined. The phonons were calculated directly at none of the wavevectors that would double the primitive cell, so an instability there could be missed."]}, "run_times": {"this_property": ["r²SCAN single point, 2 runs (8 atoms): 7 s (5×5×5 k-mesh) and 18 s (686 k-points) on 4 vCPUs (Intel Xeon).", "r²SCAN relaxation (8 atoms, 432 k-points, 2 steps): 17 s on 4 vCPUs (Intel Xeon).", "r²SCAN DFPT electron–phonon coupling with its ground state, Boltzmann resistivity and Eliashberg equations (8 atoms, 6×6×6 k-mesh, 3×3×3 q-mesh, 18×18×18 fine k- and q-mesh): 15 min on 60 vCPUs (Intel Xeon).", "Together these used 15 vCPU-hours."]}}